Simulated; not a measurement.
{"formula": "Ba8RhP3Cl4", "space_group": "R-3m", "property": "effective masses", "method": {"name": "r²SCAN+rVV10 without spin–orbit coupling or phonons, as the bare bands' conductivity masses, averaged over each edge's carriers at 300 K", "program": "The DFT code and BoltzTraP2 26.3.1"}, "notes": ["A carrier's mass is the harmonic mean over directions.", "The distance to the next band is the least at one k-point, among the states within 0.1 eV of the edge.", "The calculated cell is nearly 4 copies of a smaller one. That folds the bands, so the next band can be the same one, brought from another wavevector.", "The remaining notes are on the crystal's structure and ground state.", "In our tests on compounds of Rh, Ir, Pd, Pt or Au with oxygen or a halogen, the gap in r²SCAN+rVV10 was typically 30 to 50% narrower than HSE06's, which may itself be too wide."], "caution": "Some of these results are doubtful; see the notes after them.", "structure": {"cell": {"a": 9.178, "c": 22.48}, "sites": [["Ba", "6c", 0, 0, 0.2574], ["Ba", "18h", 0.1637, 0.8363, 0.0738], ["Rh", "3a", 0, 0, 0], ["P", "9e", 0.5, 0, 0], ["Cl", "3b", 0, 0, 0.5], ["Cl", "9d", 0.5, 0, 0.5]], "relaxed_in": "r²SCAN+rVV10", "starting_structure": "a calculated one from the Alexandria database"}, "values": {"electron_mass_mₑ": 0.94, "electron_masses_by_direction_mₑ": {"in the ab plane": 1.1, "along c": 0.78}, "electron_density_of_states_mass_mₑ": 1.5, "effective_density_of_conduction_states_at_300_K_per_cm3": 4.8e+19, "distance_to_the_next_conduction_band_eV": 0.0, "hole_mass_mₑ": 3.6, "hole_masses_by_direction_mₑ": {"in the ab plane": 3.0, "along c": 5.7}, "hole_density_of_states_mass_mₑ": 5.3, "effective_density_of_valence_states_at_300_K_per_cm3": 3.1e+20, "distance_to_the_next_valence_band_eV": 0.04}, "ground_state": {"method": "r²SCAN+rVV10", "program": "dft", "energy_above_hull_meV_per_atom": 0, "magnetic_order": "none"}, "notes_on_the_results": {"notes": ["Two bands meet at the conduction bottom, to within 5 meV."], "on_the_method": {"known_error": "We have no test on bands as narrow as its holes', whose masses depend strongly on the functional, and whose real carriers often hop as small polarons."}}, "run_times": {"this_property": ["r²SCAN+rVV10 single point with band energies, 6 runs (16 atoms, 16 k-points): from 9 s (bands at 16 k-points) to 68 s (bands at 245 k-points) on 16 vCPUs (Intel Xeon), summing to 3.8 min.", "BoltzTraP2, band interpolation and Boltzmann transport (16 atoms, 12 bands, 380 irreducible k-points): 8 s on 4 vCPUs (AMD EPYC).", "Together these used 62 vCPU-minutes."]}}